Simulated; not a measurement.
{"formula": "BiAsO4", "space_group": "Pmn2_1", "property": "spin–orbit splittings at the band edges", "method": {"name": "r²SCAN with spin–orbit coupling", "program": "dft", "known_error": "In our tests on 11 semiconductors with no atom heavier than tellurium, r²SCAN's split-off energies were typically 5% under the measured ones (in Carrier and Wei, arXiv:cond-mat/0403409), while its gaps are usually too narrow, and its spin splittings have had only one test against measurement (Sakano et al., arXiv:1205.3005)."}, "notes": ["The bands, and so the gap, were made self-consistent with spin–orbit coupling, with no atom moved.", "Coordinates of k are in the reciprocal axes of the conventional cell.", "The remaining notes are on the crystal's structure and ground state.", "With spin–orbit coupling a gap in r²SCAN is usually too narrow, so it needn't be nearer the real one than the gap without."], "values": {"r²SCAN_gap_without_the_coupling_eV": 3.7, "r²SCAN_gap_with_the_coupling_eV": 2.84, "valence_top_at": "near k = (0.38, 0.5, 0)", "conduction_bottom_at": "near k = (0.5, 0.5, 0.21)", "valence_spin_splitting_meV": 29, "conduction_spin_splitting_meV": 620}, "structure": {"cell": {"a": 7.094, "b": 5.035, "c": 4.904}, "sites": [["Bi", "2a", 0, 0.1026, 0], ["As", "2a", 0, 0.6634, 0.4612], ["O", "2a", 0, 0.3377, 0.4009], ["O", "2a", 0, 0.6912, 0.8032], ["O", "4b", 0.1818, 0.8339, 0.3124]], "relaxed_in": "r²SCAN", "starting_structure": "a calculated one from the Alexandria database"}, "ground_state": {"method": "r²SCAN", "program": "dft", "energy_above_hull_meV_per_atom": 37, "magnetic_order": "none"}, "notes_on_the_results": {"notes": ["Without the coupling, neither edge is a threefold level that lies clear of the other bands, so no split-off energy is given.", "Spins at the valence edge: the band's two branches lie 29 meV apart. The edge lies 0.111 Å⁻¹ from the zone-boundary point k = (0.5, 0.5, 0), where time reversal makes them meet, and 79 meV higher than the band there. That is more than the splitting, so the edge has been moved by something else, and no linear coefficient describes it. Close to that point the band's branches part by 2αk, with α of 1.38 eV Å along [1 0 0] and next to nothing across it, which doesn't count as the edge's.", "Spins at the conduction edge: the band's two branches lie 621 meV apart. The edge is a valley away from the k-points at which time reversal makes them meet, so it has no linear coefficient. Of such points the band comes nearest to the edge at the zone-boundary point k = (0.5, 0, 0.5), 249 meV higher, near which its branches part by 2αk, with α of 0.07 eV Å along [0 0 1] and next to nothing across it.", "The remaining notes are on the crystal's structure and ground state.", "The crystal lies 37 meV per atom above another structure of this formula, a measured one (COD 9011234) in space group P2_1/c.", "Without spin–orbit coupling, a wide gap in r²SCAN of an oxide of Bi is typically within about 10% of the measured edge of absorption."]}, "run_times": {"this_property": ["r²SCAN+SOC single point with band energies (12 atoms, 72 k-points, with a search for the band edges over many further k-points): 29 s on 16 vCPUs (AMD EPYC)."]}}